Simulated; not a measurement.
{"formula": "FeCo3P4", "space_group": "Pm", "property": "plasma frequency and Fermi velocity", "method": {"name": "r²SCAN", "program": "The DFT code and BoltzTraP2 26.3.1", "known_error": "In our tests on 28 metals, its plasma frequencies missed the measured ones by 13% in the median and were mostly too high, most of all in the magnets Fe and FeSn, at 1.7 and 2.6 times the measured."}, "notes": ["BoltzTraP2 interpolated the bands from 602 irreducible k-points. The sums over the Fermi surface are at 300 K, without spin–orbit coupling. The plasma frequency is Drude's, unscreened. All electrons are taken to have one mean free path λ, which isn't calculated. Correlations that make electrons heavier are left out.", "These are the figures of the magnetic order that is given, and can change much with that order."], "caution": "The crystal's structure or ground state is in some doubt; see the notes after the results.", "structure": {"cell": {"a": 4.978, "b": 3.257, "c": 5.528, "beta": 90.14}, "sites": [["Fe", "1a", 0, 0, 0], ["Co", "1a", 0.4999, 0, 0.1004], ["Co", "1b", -0.0024, 0.5, 0.6011], ["Co", "1b", 0.497, 0.5, 0.5013], ["P", "1a", 0.3051, 0, 0.72], ["P", "1a", 0.8116, 0, 0.3794], ["P", "1b", 0.1853, 0.5, 0.2184], ["P", "1b", 0.6946, 0.5, 0.8841]], "relaxed_in": "r²SCAN", "starting_structure": "a calculated one from the Open Quantum Materials Database"}, "values": {"plasma_frequency_eV": 3.01, "rms_fermi_velocity_1e5_m_per_s": 3.39, "resistivity_times_mean_free_path_1e-16_ohm_m2": 22.4, "lowest_plasma_frequency_eV": 2.48, "highest_plasma_frequency_eV": 3.73, "resistivity_times_mean_free_path_along_best_axis_1e-16_ohm_m2": 15.3, "resistivity_times_mean_free_path_along_worst_axis_1e-16_ohm_m2": 33.1, "spin_polarisation_of_current_percent": -15}, "ground_state": {"method": "r²SCAN", "program": "dft", "energy_above_hull_meV_per_atom": 0, "magnetic_order": "ferromagnetic", "kind_of_order_is_decided_in_this_method": false}, "notes_on_the_results": {"notes": ["The plasma frequency is 3.73 eV along b, 2.68 at 16° from the normal to the bc plane and 2.48 at 16° from c, with a root mean square of 3.01.", "The resistivity times λ is 15.3 × 10⁻¹⁶ Ω m² along b, 26.1 at 7° from the normal to the bc plane and 33.1 at 7° from c, with a harmonic mean of 22.4.", "The mean plasma frequency is 1.97 eV for the majority spin and 2.29 eV for the minority spin, which add in squares. In these sums the two spins have 0.25 and 0.08 states per eV and atom, with root-mean-square velocities of 2.55 and 5.18 × 10⁵ m/s. With one relaxation time, the current's spin polarisation is 15%, in favour of the minority spin.", "The remaining notes are on the crystal's structure and ground state.", "The magnetic order is undecided, since the lowest states are too close to rank with confidence. DFT often gives a metal weak moments that the real one lacks, so this one's may not be real."]}, "run_times": {"this_property": ["r²SCAN single point with band energies, 3 runs (8 atoms, 924 k-points, spin-polarised): from 28 s (bands at 228 k-points) to 37 s (bands at 320 k-points) on 16 vCPUs (AMD EPYC), summing to 1.7 min.", "BoltzTraP2, band interpolation and Boltzmann transport, 2 runs (8 atoms, 8 bands): 5 s (228 irreducible k-points) and 6 s (602 irreducible k-points) on 4 vCPUs (AMD EPYC).", "Together these used 27 vCPU-minutes."]}}